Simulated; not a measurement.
{"formula": "BiVO4", "space_group": "I4_1/a", "property": "spin–orbit splittings at the band edges", "method": {"name": "r²SCAN with spin–orbit coupling", "program": "dft", "known_error": "In our tests on 11 semiconductors with no atom heavier than tellurium, r²SCAN's split-off energies were typically 5% under the measured ones (in Carrier and Wei, arXiv:cond-mat/0403409), while its gaps are usually too narrow, and its spin splittings have had only one test against measurement (Sakano et al., arXiv:1205.3005)."}, "notes": ["The bands, and so the gap, were made self-consistent with spin–orbit coupling, with no atom moved.", "The crystal has an inversion, which with time reversal keeps every level twofold, so no band's spins are split.", "Coordinates of k are in the reciprocal axes of the conventional cell.", "The remaining notes are on the crystal's structure and ground state.", "With spin–orbit coupling a gap in r²SCAN is usually too narrow, so it needn't be nearer the real one than the gap without."], "structure": {"origin_choice": 2, "cell": {"a": 5.121, "c": 11.621}, "sites": [["Bi", "4a", 0, 0.25, 0.125], ["V", "4b", 0, 0.25, 0.625], ["O", "16f", 0.1391, 0.0011, 0.7037]], "relaxed_in": "r²SCAN", "starting_structure": "a measured one from the Crystallography Open Database"}, "values": {"r²SCAN_gap_without_the_coupling_eV": 2.42, "r²SCAN_gap_with_the_coupling_eV": 2.28, "valence_top_at": "near k = (0.35, 0.33, 0.01)", "conduction_bottom_at": "near k = (0.49, 0.09, 0)", "valence_spin_splitting_meV": 0, "valence_spin_splitting_coefficient_α_eV_Å": 0, "conduction_spin_splitting_meV": 0, "conduction_spin_splitting_coefficient_α_eV_Å": 0}, "ground_state": {"method": "r²SCAN", "program": "dft", "energy_above_hull_meV_per_atom": 0, "magnetic_order": "none"}, "notes_on_the_results": {"notes": ["Without the coupling, neither edge is a threefold level that lies clear of the other bands, so no split-off energy is given.", "The remaining notes are on the crystal's structure and ground state.", "The crystal's relaxation began in space group C2/c with 12 atoms in the primitive cell, and ended within 0.03 Å of the higher symmetry of space group I4_1/a.", "Without spin–orbit coupling, a wide gap in r²SCAN of an oxide of Bi is typically within about 10% of the measured edge of absorption."]}, "run_times": {"this_property": ["r²SCAN+SOC single point with band energies (12 atoms, 75 k-points, with a search for the band edges): 3.5 min on 16 vCPUs (AMD EPYC)."]}}